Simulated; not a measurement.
{"formula": "Nb2Se3", "space_group": "P2_1/m", "property": "orbital make-up of the electronic states", "method": {"name": "r²SCAN, with Löwdin's projections of the states", "program": "our DFT code", "known_error": "In our tests on 61 crystals, our DFT code and VASP agreed within 0.05 eV on a centre and 1 point on a share nine times in ten, but another choice of orbitals often changes a share by 10 to 60% of itself, and typically moves a centre by 0.1 eV, or by 0.3 for an early metal's d and 0.7 for a metal's p."}, "notes": ["Our DFT code projects the states on free atoms' orbitals, made orthogonal by Löwdin's method, and our own script averages over energy, so counts and shares are approximate.", "A shell's centre is the mean energy of the middle 80% of its filled states, over all its element's atoms, and its marks are the means around their 10% and 90% points. Its count includes its share of the bonds, so a formally empty shell has one too.", "Energies are from the Fermi level, and states are counted down to −17 eV. A shell may have gaps between its marks, so its centre is a mean and needn't be a level. Weight in a distant band can pull a mark far out, and the centre too.", "Densities of states are of both spins, and are converged to about 5%, except beside narrow peaks and in dips. Those at the Fermi level are averaged over about 0.1 eV, so beside a steep edge they take in its tail.", "The rest of the states lies in shells that aren't named, such as most elements' outer s, or in no orbital, as between the atoms. Most metals' empty p shells aren't projected on, so their neighbours' counts and shares take in part of that weight.", "These states are calculated without spin–orbit coupling, which would split Se 4p."], "values": {"filled_shells": {"Nb 4d": {"electrons_per_atom": 4.2, "centre_eV": -2.79, "lower_mark_eV": null, "upper_mark_eV": -0.5}, "Se 4p": {"electrons_per_atom": 4.3, "centre_eV": -3.83, "lower_mark_eV": -5.7, "upper_mark_eV": -1.9}}, "states_at_the_fermi_level_per_eV_per_atom": 0.4, "mean_states_per_eV_per_atom_in_ranges_from_the_fermi_level": {"−1.5 to 0 eV": 0.53, "−0.3 to 0 eV": 0.46, "0 to 0.3 eV": 0.5, "0 to 1.5 eV": 0.42}, "shares_at_the_fermi_level_percent": {"Nb 4d": 77, "Se 4p": 19, "the rest": 3}, "states_at_the_fermi_level_per_eV_per_atom_of_its_element": {"Nb 4d": 0.77, "Se 4p": 0.13}}, "structure": {"cell": {"a": 6.599, "b": 3.472, "c": 9.295, "beta": 104.2}, "sites": [["Nb", "2e", 0.1149, 0.25, 0.1342], ["Nb", "2e", 0.3216, 0.25, 0.5022], ["Se", "2e", 0.5251, 0.25, 0.2981], ["Se", "2e", 0.7303, 0.25, 0.0121], ["Se", "2e", 0.9667, 0.25, 0.6578]], "relaxed_in": "r²SCAN", "starting_structure": "a measured one from the Crystallography Open Database"}, "ground_state": {"method": "r²SCAN", "program": "our DFT code", "energy_above_hull_meV_per_atom": 38, "magnetic_order": "none"}, "notes_on_the_results": {"notes": ["Part of Nb 4d lies far down, among the s bands, which pull its lower mark down to −7.8 eV, so that isn't given as a value.", "Within 1.5 eV of the Fermi level the density of states, per eV and atom and averaged over about 0.1 eV, is highest (0.77) at −0.75 eV. It stays above half of that from −1.48 to +0.38 eV. Within 1.5 eV of the Fermi level it is lowest (0.24) at +0.55 eV."]}, "run_times": {"this_property": ["Our DFT code, r²SCAN single point with density of states (10 atoms, 240 k-points, 1,672-point k-mesh for the density of states): 38 s on 16 vCPUs (AMD EPYC)."]}}